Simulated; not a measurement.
{"formula": "LaZrSb", "space_group": "I4/mmm", "property": "electric field gradients and quadrupole couplings", "method": {"name": "r²SCAN+rVV10", "program": "dft", "known_error": "In our tests on 74 crystals, none a known magnet or with a U, 83 quadrupole couplings lay typically 10% from the measured ones, but small ones can be far off, and in four salts with nearly degenerate d orbitals Fe's Mössbauer splittings were mostly 1.6 to 3 times too large."}, "notes": ["The gradients are for atoms at rest. Vzz is the tensor's principal value of largest size. A coupling is the size of eQVzz/h, for the isotope's tabulated quadrupole moment Q (Stone, IAEA, INDC(NDS)-0833, 2021).", "Spin–orbit coupling is left out, which can move the gradients at and beside Sb. In our tests it moved some heavy elements' by next to nothing, and Bi's in Bi₂Se₃ by over half.", "The gradients are those of the magnetic state, whose order, uneven filling of the orbitals or slight distortion can give a site a gradient or an asymmetry that the structure's symmetry forbids. Where it makes a site's atoms differ, the largest is given. An NQR line leaves out the hyperfine field of that order, which would split it.", "The remaining notes are on the crystal's structure and ground state.", "r²SCAN+rVV10 can give a metal moments that are too large, or that the real one lacks, and can choose the wrong order."], "caution": "Some of these results are doubtful; see the notes after them.", "structure": {"cell": {"a": 4.366, "c": 17.593}, "sites": [["La", "4e", 0, 0, 0.1786], ["Zr", "4c", 0, 0.5, 0], ["Sb", "4e", 0, 0, 0.3786]], "relaxed_in": "r²SCAN+rVV10", "starting_structure": "a calculated one from the Alexandria database"}, "values": {"sites": {"La": {"Vzz_1e21_V_per_m2": -2.09, "asymmetry": 0.0, "isotope": "139La", "quadrupole_coupling_size_MHz": 10.4, "highest_NQR_line_MHz": 2.23}, "Zr": {"Vzz_1e21_V_per_m2": 1.05, "asymmetry": 0.91, "isotope": "91Zr", "quadrupole_coupling_size_MHz": 4.47, "highest_NQR_line_MHz": 1.2}, "Sb": {"Vzz_1e21_V_per_m2": 2.47, "asymmetry": 0.0, "Vzz_axis": "along c", "isotope": "121Sb", "quadrupole_coupling_size_MHz": 32.5, "highest_NQR_line_MHz": 9.75}}}, "ground_state": {"method": "r²SCAN+rVV10", "program": "dft", "energy_above_hull_meV_per_atom": 51, "magnetic_order": "antiferromagnetic"}, "notes_on_the_results": {"notes": ["By Löwdin's projections, Sb's p orbital along the axis of Vzz holds 1.26 electrons, and the two across it 1.25 each on average. These counts move charge from anions to cations, so they compare only between sites with like neighbours, and to about 0.03 electron. In our tests an imbalance of under 0.2 electron followed the gradient poorly.", "At La and Zr, a coarser mesh of k-points may change the gradient by up to a quarter, or by 0.04 × 10²¹ V/m² where it is small.", "Where the asymmetry is near 1, Vzz's sign and axis say little."]}, "run_times": {"this_property": ["r²SCAN+rVV10 single point with electric field gradients, 2 runs (12 atoms, spin-polarised): 27 s (256 k-points) and 30 s (576 k-points) on 16 vCPUs (Intel Xeon).", "r²SCAN+rVV10 single point (12 atoms, 256 k-points, spin-polarised): 33 s on 16 vCPUs (Intel Xeon).", "Together these used 24 vCPU-minutes."]}}